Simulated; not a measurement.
{"material": "amorphous Al₀.₆Lu₀.₄O₁.₅ on GaSb", "family": "amorphous insulators on silicon, germanium and other cubic channels", "design": {"channel": "GaSb", "host": "Al", "guest": "Lu", "share": 0.4, "nitrogen": 0}, "what": "one periodic stack of amorphous Al₀.₆Lu₀.₄O₁.₅ and GaSb(001), with two interfaces", "formula": "Al41Ga48Lu27O114Sb40", "method": "A stack is periodic, with two abrupt interfaces on GaSb(001), and has no native oxide, interlayer, hydrogen or fixed charge. Both of the channel's faces end in Ga. The insulator has just enough extra anions to take the electrons of the faces' cut bonds. The insulator was melted and quenched between the faces by the learned potential PET-MAD, with every mass set to 25 u, under restraints that keep the channel whole, its back bonds free of anions, the anions apart and the film unpolarised. Then r²SCAN relaxed it for up to about eight steps at one k-point, with the channel's inner planes held, and lined up the two sides by the potentials at their atoms. The insulator's edges are medians over 6 cells of the glass alone, which PET-MAD quenched and r²SCAN relaxed. They are from PBE0 with 1/ε∞ of exact exchange, in one snapshot of PET-MAD's zero-point and 300 K vibrations. The channel's edges are HSE06's at r²SCAN's lattice, with the valence edge raised as spin–orbit coupling raises r²SCAN's. The code is our DFT code, but for the channel's lattice and spin–orbit shift and the glass's ε∞, which are VASP's.", "check_against_measurements": {"summary": "This method failed its check, against internal photoemission from one group on 12 channels and photoemission from seven groups on silicon. Between channels, a change in the insulator's conduction edge over the channel's valence edge was 0.68 eV off (root mean square), where 0.5 was allowed and predicting no change gives 0.70. A change of insulator was 0.69 eV off for electrons, against 0.64, and 0.87 for holes, against 0.92. Without silica, both were about twice as far off as predicting no change. Against internal photoemission, the conduction edges of insulators other than silica lay 0.5 eV too low on silicon, on average, and 0.5 eV too high on germanium. Barriers for holes were 0.7 eV too high on average, and Al₂O₃'s and HfO₂'s on silicon 0.9 to 2.3 eV too high. Nine of the alloy channels weren't compared, SiGe among them. The channel's gap, which the barrier for electrons subtracts, is unchecked, as are the density, the permittivity and the bonds.", "properties": {}}, "caveats": ["The potential feels no long-range field, and it sets where the ions near the interface end up, and so the interface's dipole. Melting eight pairs again in r²SCAN moved their mean barriers by up to 0.7 eV, and the standard errors leave that out.", "A stack has a gap if r²SCAN gives it over 0.3 eV at its one k-point. The others are averaged in, and the mean is unsound if they are the majority.", "By our own rule, a cell is partly crystallised if its cations' strongest Bragg peak is over half a perfect crystal's. Glassy ones have 0.15 to 0.4 of it, and some lie between.", "The hybrid's gaps of these glasses can miss those of real films by about 2 eV either way. Silica's is 9.9 eV against a measured 8.9 (Afanas'ev and Stesmans, 2000)."], "against_photoemission": "This very pair wasn't compared. In the check's Al₂O₃ on GaSb, the insulator's conduction edge over the channel's valence edge is within 0.1 eV of one group's measured value, and the barrier for holes is 1.14 eV above what follows from that group's gap of the insulator. This design may miss by another amount.", "this_stack": {"electron_barrier_ev": 2.342, "hole_barrier_ev": 3.617, "r2scan_gap_at_one_k_point_ev": 0.943}, "mean_of_all_stacks": {"electron_barrier_ev": 2.357, "hole_barrier_ev": 3.603, "percent_with_a_gap": 100.0}, "partly_crystallised": false, "strongest_bragg_peak_of_the_cations": 0.14, "mean_atom_of_the_channel_faces": {"bonds_to_insulator_anions": 2.0, "bonds_to_insulator_cations": 0.125, "bonds_along_the_face": 0.0, "share_with_under_four_bonds": 0.062}, "largest_force_left_ev_angstrom": 0.134, "quench_ps": 13.8, "structure_from_learned_potential": {"lattice_angstrom": [[12.272, 0.0, 0.0], [0.0, 12.272, 0.0], [0.0, 0.0, 33.27]], "sites_fractional": [["Ga", 0.0026, 0.9995, 0.4572], ["Ga", 0.1542, 0.2201, 0.4842], ["Ga", 0.9593, 0.4747, 0.4643], ["Ga", 0.3, 0.8041, 0.4592], ["Ga", 0.4744, 0.0204, 0.4571], ["Ga", 0.7848, 0.2504, 0.4629], ["Ga", 0.5323, 0.494, 0.4591], ["Ga", 0.7859, 0.8171, 0.4689], ["Sb", 0.1212, 0.3694, 0.4238], ["Sb", 0.3522, 0.1419, 0.4115], ["Sb", 0.1334, 0.874, 0.4142], ["Sb", 0.3901, 0.6292, 0.421], ["Sb", 0.6418, 0.3611, 0.4138], ["Sb", 0.886, 0.1263, 0.4103], ["Sb", 0.628, 0.8932, 0.4199], ["Sb", 0.8673, 0.6382, 0.4211], ["Ga", 0.0075, 0.258, 0.3684], ["Ga", 0.2527, 0.0031, 0.3669], ["Ga", 0.0002, 0.7456, 0.3703], ["Ga", 0.2556, 0.5027, 0.3734], ["Ga", 0.4981, 0.2448, 0.3689], ["Ga", 0.7509, 0.0022, 0.3686], ["Ga", 0.5081, 0.7552, 0.3715], ["Ga", 0.7532, 0.5036, 0.37], ["Sb", 0.125, 0.125, 0.3228], ["Sb", 0.375, 0.375, 0.3228], ["Sb", 0.125, 0.625, 0.3228], ["Sb", 0.375, 0.875, 0.3228], ["Sb", 0.625, 0.125, 0.3228], ["Sb", 0.875, 0.375, 0.3228], ["Sb", 0.625, 0.625, 0.3228], ["Sb", 0.875, 0.875, 0.3228], ["Ga", 0.0, 0.0, 0.2766], ["Ga", 0.25, 0.25, 0.2766], ["Ga", 0.0, 0.5, 0.2766], ["Ga", 0.25, 0.75, 0.2766], ["Ga", 0.5, 0.0, 0.2766], ["Ga", 0.75, 0.25, 0.2766], ["Ga", 0.5, 0.5, 0.2766], ["Ga", 0.75, 0.75, 0.2766], ["Sb", 0.125, 0.375, 0.2305], ["Sb", 0.375, 0.125, 0.2305], ["Sb", 0.125, 0.875, 0.2305], ["Sb", 0.375, 0.625, 0.2305], ["Sb", 0.625, 0.375, 0.2305], ["Sb", 0.875, 0.125, 0.2305], ["Sb", 0.625, 0.875, 0.2305], ["Sb", 0.875, 0.625, 0.2305], ["Ga", 0.0, 0.25, 0.1844], ["Ga", 0.25, 0.0, 0.1844], ["Ga", 0.0, 0.75, 0.1844], ["Ga", 0.25, 0.5, 0.1844], ["Ga", 0.5, 0.25, 0.1844], ["Ga", 0.75, 0.0, 0.1844], ["Ga", 0.5, 0.75, 0.1844], ["Ga", 0.75, 0.5, 0.1844], ["Sb", 0.125, 0.125, 0.1383], ["Sb", 0.375, 0.375, 0.1383], ["Sb", 0.125, 0.625, 0.1383], ["Sb", 0.375, 0.875, 0.1383], ["Sb", 0.625, 0.125, 0.1383], ["Sb", 0.875, 0.375, 0.1383], ["Sb", 0.625, 0.625, 0.1383], ["Sb", 0.875, 0.875, 0.1383], ["Ga", 0.0008, 0.9977, 0.0931], ["Ga", 0.2433, 0.2652, 0.0902], ["Ga", 0.9971, 0.5028, 0.0921], ["Ga", 0.2463, 0.7567, 0.0941], ["Ga", 0.4966, 0.0028, 0.0915], ["Ga", 0.749, 0.2529, 0.0917], ["Ga", 0.5009, 0.4976, 0.0911], ["Ga", 0.7425, 0.7567, 0.091], ["Sb", 0.1127, 0.3842, 0.0413], ["Sb", 0.3805, 0.1403, 0.0461], ["Sb", 0.1316, 0.886, 0.0464], ["Sb", 0.364, 0.6266, 0.0505], ["Sb", 0.6464, 0.3909, 0.0414], ["Sb", 0.8732, 0.1202, 0.0476], ["Sb", 0.6135, 0.8806, 0.0407], ["Sb", 0.8808, 0.6414, 0.0485], ["Ga", 0.0097, 0.225, 0.0007], ["Ga", 0.2278, 0.0419, 0.0033], ["Ga", 0.0086, 0.7601, 0.0007], ["Ga", 0.1987, 0.5586, 0.0024], ["Ga", 0.5532, 0.2233, 0.0071], ["Ga", 0.7334, 0.0226, 0.9982], ["Ga", 0.47, 0.7556, 0.0004], ["Ga", 0.8085, 0.5004, 0.997], ["O", 0.2003, 0.5393, 0.8868], ["Lu", 0.0815, 0.9309, 0.8648], ["Al", 0.8066, 0.5469, 0.9045], ["O", 0.5372, 0.0631, 0.6022], ["O", 0.1311, 0.1426, 0.9827], ["O", 0.3187, 0.5269, 0.722], ["O", 0.6558, 0.645, 0.5791], ["O", 0.2134, 0.5146, 0.6441], ["Lu", 0.5123, 0.4118, 0.8134], ["Al", 0.1407, 0.1496, 0.6345], ["Lu", 0.544, 0.4366, 0.5469], ["O", 0.7704, 0.1573, 0.8841], ["O", 0.0396, 0.4694, 0.7022], ["O", 0.157, 0.8319, 0.9161], ["Lu", 0.3366, 0.1072, 0.6934], ["O", 0.3053, 0.7332, 0.757], ["O", 0.3085, 0.1574, 0.6314], ["O", 0.764, 0.9953, 0.9431], ["O", 0.4616, 0.3857, 0.4901], ["Lu", 0.9618, 0.7845, 0.614], ["O", 0.1529, 0.0913, 0.6846], ["O", 0.6141, 0.0175, 0.8246], ["O", 0.055, 0.8911, 0.5574], ["O", 0.6386, 0.2398, 0.6087], ["O", 0.8862, 0.8631, 0.8824], ["O", 0.9794, 0.0365, 0.9116], ["Al", 0.8881, 0.1247, 0.6081], ["O", 0.106, 0.2763, 0.5321], ["Al", 0.36, 0.8818, 0.5371], ["Al", 0.9069, 0.7358, 0.8614], ["O", 0.7094, 0.1292, 0.7446], ["Lu", 0.0147, 0.2137, 0.8016], ["O", 0.2752, 0.2669, 0.7163], ["Al", 0.285, 0.8608, 0.9369], ["O", 0.77, 0.0716, 0.6293], ["O", 0.918, 0.6355, 0.9001], ["Al", 0.1347, 0.9808, 0.7596], ["O", 0.7346, 0.828, 0.6971], ["Lu", 0.5645, 0.2303, 0.7379], ["O", 0.6954, 0.9821, 0.5409], ["O", 0.4545, 0.3582, 0.7579], ["Lu", 0.0982, 0.6681, 0.9093], ["Lu", 0.6371, 0.9376, 0.7305], ["O", 0.2705, 0.9657, 0.7386], ["Lu", 0.7616, 0.5827, 0.5361], ["O", 0.5368, 0.7852, 0.8498], ["O", 0.5077, 0.6737, 0.6586], ["O", 0.4284, 0.3937, 0.6746], ["O", 0.9434, 0.2125, 0.7355], ["Al", 0.6794, 0.103, 0.9216], ["O", 0.6843, 0.4622, 0.811], ["O", 0.936, 0.0516, 0.8311], ["Al", 0.4345, 0.9686, 0.5981], ["O", 0.9167, 0.0664, 0.5588], ["Lu", 0.1511, 0.6131, 0.6895], ["Lu", 0.7343, 0.3243, 0.8508], ["Al", 0.3655, 0.8618, 0.7526], ["Al", 0.0564, 0.0314, 0.5495], ["O", 0.0839, 0.0737, 0.4975], ["O", 0.0546, 0.6153, 0.7688], ["O", 0.9266, 0.4466, 0.9726], ["O", 0.6351, 0.984, 0.669], ["O", 0.4886, 0.5847, 0.7909], ["O", 0.2508, 0.7974, 0.512], ["O", 0.6254, 0.8207, 0.7804], ["O", 0.5716, 0.3325, 0.8779], ["Al", 0.4331, 0.2492, 0.5003], ["O", 0.8911, 0.7371, 0.737], ["Lu", 0.0989, 0.27, 0.7115], ["O", 0.6105, 0.547, 0.5025], ["O", 0.8502, 0.4115, 0.8938], ["O", 0.3459, 0.7521, 0.9646], ["O", 0.0317, 0.9394, 0.7269], ["O", 0.1147, 0.2896, 0.6457], ["Lu", 0.6085, 0.1353, 0.5488], ["Al", 0.7449, 0.4734, 0.7627], ["O", 0.0014, 0.2321, 0.8685], ["Lu", 0.3842, 0.545, 0.6498], ["Al", 0.2478, 0.8411, 0.6345], ["O", 0.2851, 0.5216, 0.958], ["Lu", 0.6612, 0.8209, 0.5649], ["O", 0.5535, 0.1011, 0.8977], ["O", 0.3293, 0.3205, 0.9168], ["O", 0.2689, 0.8227, 0.5835], ["O", 0.3783, 0.8933, 0.897], ["Al", 0.0424, 0.9855, 0.6737], ["Lu", 0.327, 0.0792, 0.792], ["O", 0.503, 0.4723, 0.6076], ["Lu", 0.1077, 0.1811, 0.9179], ["O", 0.4063, 0.1366, 0.843], ["O", 0.9492, 0.2341, 0.9498], ["O", 0.2654, 0.5623, 0.8043], ["O", 0.9972, 0.0944, 0.6398], ["O", 0.4959, 0.4851, 0.9347], ["Al", 0.8907, 0.9275, 0.9291], ["Al", 0.91, 0.6452, 0.7767], ["O", 0.5339, 0.6669, 0.9618], ["O", 0.3792, 0.912, 0.6441], ["Al", 0.4519, 0.3855, 0.8996], ["O", 0.8302, 0.2363, 0.8029], ["O", 0.9069, 0.9133, 0.6705], ["Lu", 0.6448, 0.5725, 0.6342], ["O", 0.7143, 0.4083, 0.5565], ["O", 0.4027, 0.9041, 0.484], ["O", 0.8678, 0.2624, 0.5936], ["O", 0.2979, 0.2082, 0.501], ["O", 0.7622, 0.435, 0.6369], ["Al", 0.9545, 0.3682, 0.9299], ["O", 0.0487, 0.7437, 0.8511], ["O", 0.7806, 0.6183, 0.672], ["O", 0.1163, 0.8853, 0.6451], ["O", 0.1022, 0.3659, 0.9257], ["Lu", 0.4511, 0.2875, 0.625], ["O", 0.762, 0.1675, 0.5095], ["O", 0.0889, 0.6833, 0.5696], ["Al", 0.8154, 0.0352, 0.5216], ["Al", 0.911, 0.1234, 0.8767], ["Al", 0.7438, 0.335, 0.6014], ["O", 0.7584, 0.7518, 0.5169], ["Lu", 0.912, 0.5246, 0.6504], ["Al", 0.4012, 0.6078, 0.9443], ["O", 0.1496, 0.1164, 0.7778], ["O", 0.2864, 0.7293, 0.8479], ["O", 0.288, 0.3495, 0.5938], ["O", 0.9562, 0.5166, 0.5208], ["O", 0.2994, 0.9922, 0.9586], ["O", 0.6438, 0.1399, 0.9741], ["O", 0.1986, 0.0659, 0.8814], ["Al", 0.7647, 0.9271, 0.6518], ["Lu", 0.1699, 0.7216, 0.8025], ["O", 0.7343, 0.5464, 0.9521], ["O", 0.1433, 0.9007, 0.8034], ["O", 0.8865, 0.5006, 0.7684], ["Lu", 0.6396, 0.6633, 0.8128], ["O", 0.9299, 0.8474, 0.9687], ["Al", 0.5476, 0.8919, 0.8154], ["O", 0.524, 0.1816, 0.6742], ["O", 0.4702, 0.2616, 0.5539], ["O", 0.3475, 0.0165, 0.5591], ["Al", 0.1579, 0.7943, 0.5521], ["Al", 0.6073, 0.5775, 0.9294], ["O", 0.6794, 0.5941, 0.8829], ["Al", 0.0096, 0.5707, 0.5661], ["Al", 0.5492, 0.1406, 0.8447], ["Al", 0.169, 0.3992, 0.6167], ["O", 0.3962, 0.4544, 0.8576], ["O", 0.8109, 0.9471, 0.7574], ["O", 0.0171, 0.6684, 0.6571], ["Lu", 0.7772, 0.0566, 0.8022], ["O", 0.4696, 0.854, 0.7166], ["O", 0.0452, 0.4489, 0.5916], ["O", 0.7093, 0.6109, 0.7515], ["O", 0.8898, 0.6141, 0.5906], ["O", 0.1009, 0.6545, 0.9766], ["O", 0.7851, 0.8406, 0.6099], ["Al", 0.3133, 0.5759, 0.8548], ["O", 0.4413, 0.1116, 0.7476], ["O", 0.7249, 0.3507, 0.7367], ["Al", 0.3584, 0.3837, 0.7204], ["O", 0.0813, 0.3555, 0.7725], ["O", 0.6008, 0.2389, 0.8106], ["O", 0.4078, 0.6442, 0.8939], ["O", 0.5191, 0.1337, 0.4924], ["Al", 0.8954, 0.8792, 0.7241], ["O", 0.8834, 0.3508, 0.4839], ["Al", 0.0253, 0.4751, 0.7554], ["Al", 0.6244, 0.1105, 0.6417], ["Al", 0.4312, 0.7893, 0.6721], ["Lu", 0.2774, 0.1896, 0.5648], ["Lu", 0.3664, 0.0666, 0.9003], ["Al", 0.8082, 0.2378, 0.7484], ["Al", 0.3593, 0.599, 0.7672], ["Al", 0.2295, 0.4269, 0.9199], ["O", 0.4841, 0.8585, 0.5667], ["Lu", 0.9567, 0.3382, 0.5447], ["O", 0.2932, 0.7293, 0.6659], ["O", 0.4134, 0.9204, 0.7981], ["O", 0.8764, 0.9434, 0.4858], ["O", 0.8373, 0.6866, 0.8195], ["Al", 0.7637, 0.697, 0.7139], ["O", 0.1369, 0.1044, 0.5834], ["Al", 0.4073, 0.7734, 0.8703]]}, "structure_after_r2scan": {"lattice_angstrom": [[12.272, 0.0, 0.0], [0.0, 12.272, 0.0], [0.0, 0.0, 33.27]], "sites_fractional": [["Ga", 0.9989, 0.9961, 0.4545], ["Ga", 0.1423, 0.2278, 0.4845], ["Ga", 0.9513, 0.4747, 0.4635], ["Ga", 0.2955, 0.7907, 0.4601], ["Ga", 0.4611, 0.011, 0.4566], ["Ga", 0.7786, 0.2458, 0.4604], ["Ga", 0.5249, 0.4861, 0.4575], ["Ga", 0.7774, 0.8106, 0.4671], ["Sb", 0.1145, 0.3719, 0.4237], ["Sb", 0.3476, 0.1412, 0.4108], ["Sb", 0.1338, 0.8704, 0.4147], ["Sb", 0.3882, 0.6253, 0.4198], ["Sb", 0.6379, 0.3581, 0.4122], ["Sb", 0.883, 0.1239, 0.4083], ["Sb", 0.6212, 0.8919, 0.4194], ["Sb", 0.8649, 0.6382, 0.4201], ["Ga", 0.0064, 0.2578, 0.3681], ["Ga", 0.2492, 0.0002, 0.3668], ["Ga", 0.0004, 0.7453, 0.3702], ["Ga", 0.252, 0.5001, 0.3736], ["Ga", 0.4957, 0.2419, 0.3683], ["Ga", 0.7468, 0.9992, 0.3682], ["Ga", 0.5062, 0.7532, 0.3711], ["Ga", 0.7516, 0.5025, 0.3698], ["Sb", 0.125, 0.125, 0.3228], ["Sb", 0.375, 0.375, 0.3228], ["Sb", 0.125, 0.625, 0.3228], ["Sb", 0.375, 0.875, 0.3228], ["Sb", 0.625, 0.125, 0.3228], ["Sb", 0.875, 0.375, 0.3228], ["Sb", 0.625, 0.625, 0.3228], ["Sb", 0.875, 0.875, 0.3228], ["Ga", 0.0, 0.0, 0.2766], ["Ga", 0.25, 0.25, 0.2766], ["Ga", 0.0, 0.5, 0.2766], ["Ga", 0.25, 0.75, 0.2766], ["Ga", 0.5, 0.0, 0.2766], ["Ga", 0.75, 0.25, 0.2766], ["Ga", 0.5, 0.5, 0.2766], ["Ga", 0.75, 0.75, 0.2766], ["Sb", 0.125, 0.375, 0.2305], ["Sb", 0.375, 0.125, 0.2305], ["Sb", 0.125, 0.875, 0.2305], ["Sb", 0.375, 0.625, 0.2305], ["Sb", 0.625, 0.375, 0.2305], ["Sb", 0.875, 0.125, 0.2305], ["Sb", 0.625, 0.875, 0.2305], ["Sb", 0.875, 0.625, 0.2305], ["Ga", 0.0, 0.25, 0.1844], ["Ga", 0.25, 0.0, 0.1844], ["Ga", 0.0, 0.75, 0.1844], ["Ga", 0.25, 0.5, 0.1844], ["Ga", 0.5, 0.25, 0.1844], ["Ga", 0.75, 0.0, 0.1844], ["Ga", 0.5, 0.75, 0.1844], ["Ga", 0.75, 0.5, 0.1844], ["Sb", 0.125, 0.125, 0.1383], ["Sb", 0.375, 0.375, 0.1383], ["Sb", 0.125, 0.625, 0.1383], ["Sb", 0.375, 0.875, 0.1383], ["Sb", 0.625, 0.125, 0.1383], ["Sb", 0.875, 0.375, 0.1383], ["Sb", 0.625, 0.625, 0.1383], ["Sb", 0.875, 0.875, 0.1383], ["Ga", 0.0003, 0.9962, 0.0929], ["Ga", 0.2452, 0.2633, 0.0898], ["Ga", 0.9962, 0.5016, 0.0922], ["Ga", 0.2476, 0.755, 0.0941], ["Ga", 0.4967, 0.002, 0.091], ["Ga", 0.7504, 0.2495, 0.0919], ["Ga", 0.5018, 0.4953, 0.0914], ["Ga", 0.7417, 0.7553, 0.0908], ["Sb", 0.1083, 0.3766, 0.0416], ["Sb", 0.3773, 0.1355, 0.0444], ["Sb", 0.1293, 0.8808, 0.0462], ["Sb", 0.3594, 0.6176, 0.0506], ["Sb", 0.6441, 0.3838, 0.0415], ["Sb", 0.8684, 0.1132, 0.0467], ["Sb", 0.6077, 0.8735, 0.0397], ["Sb", 0.8762, 0.6356, 0.0481], ["Ga", 0.0059, 0.2158, 0.0004], ["Ga", 0.2249, 0.0342, 0.0022], ["Ga", 0.0054, 0.7528, 0.0014], ["Ga", 0.1931, 0.5484, 0.0028], ["Ga", 0.5516, 0.2173, 0.0061], ["Ga", 0.728, 0.0139, 0.9976], ["Ga", 0.4641, 0.744, 0.9999], ["Ga", 0.8013, 0.4918, 0.9975], ["O", 0.19, 0.5271, 0.8864], ["Lu", 0.0703, 0.915, 0.8646], ["Al", 0.7959, 0.532, 0.9047], ["O", 0.5433, 0.0379, 0.5985], ["O", 0.1264, 0.1333, 0.9815], ["O", 0.3056, 0.5042, 0.7218], ["O", 0.645, 0.6356, 0.5763], ["O", 0.2034, 0.4978, 0.6437], ["Lu", 0.5018, 0.3917, 0.8123], ["Al", 0.0966, 0.1389, 0.6316], ["Lu", 0.5458, 0.4232, 0.5449], ["O", 0.7605, 0.1413, 0.8825], ["O", 0.0348, 0.4455, 0.7032], ["O", 0.1494, 0.8155, 0.9151], ["Lu", 0.3229, 0.0813, 0.6878], ["O", 0.2888, 0.7126, 0.7538], ["O", 0.3535, 0.1169, 0.6248], ["O", 0.7559, 0.9818, 0.9426], ["O", 0.4553, 0.3783, 0.4889], ["Lu", 0.9401, 0.7581, 0.6201], ["O", 0.1444, 0.0704, 0.6755], ["O", 0.6032, 0.997, 0.8218], ["O", 0.0641, 0.8966, 0.5386], ["O", 0.6335, 0.2256, 0.6022], ["O", 0.8827, 0.8479, 0.8822], ["O", 0.9697, 0.0235, 0.9105], ["Al", 0.87, 0.1065, 0.6036], ["O", 0.0837, 0.2832, 0.53], ["Al", 0.3512, 0.867, 0.539], ["Al", 0.8982, 0.7196, 0.8611], ["O", 0.706, 0.1194, 0.7436], ["Lu", 0.0076, 0.1985, 0.8015], ["O", 0.2686, 0.2464, 0.7107], ["Al", 0.2759, 0.846, 0.9368], ["O", 0.758, 0.05, 0.6261], ["O", 0.9074, 0.6199, 0.8998], ["Al", 0.1243, 0.9659, 0.7594], ["O", 0.709, 0.8079, 0.6952], ["Lu", 0.5617, 0.2147, 0.7336], ["O", 0.6887, 0.9694, 0.535], ["O", 0.4421, 0.3312, 0.7573], ["Lu", 0.0865, 0.6522, 0.9105], ["Lu", 0.6171, 0.9198, 0.73], ["O", 0.2573, 0.9471, 0.7364], ["Lu", 0.7556, 0.5784, 0.534], ["O", 0.5272, 0.7678, 0.8491], ["O", 0.4937, 0.6577, 0.6552], ["O", 0.4257, 0.3805, 0.6741], ["O", 0.9383, 0.2, 0.734], ["Al", 0.6708, 0.0886, 0.9208], ["O", 0.6734, 0.4458, 0.8099], ["O", 0.9258, 0.0375, 0.8291], ["Al", 0.4138, 0.9799, 0.6008], ["O", 0.9077, 0.054, 0.555], ["Lu", 0.147, 0.5951, 0.6911], ["Lu", 0.7245, 0.309, 0.8504], ["Al", 0.3516, 0.8409, 0.7501], ["Al", 0.0497, 0.0334, 0.5434], ["O", 0.0703, 0.0861, 0.4927], ["O", 0.0436, 0.603, 0.7663], ["O", 0.9188, 0.4374, 0.9728], ["O", 0.6234, 0.9736, 0.6697], ["O", 0.4754, 0.564, 0.7893], ["O", 0.2526, 0.7689, 0.5123], ["O", 0.6104, 0.7979, 0.7785], ["O", 0.5614, 0.3215, 0.8768], ["Al", 0.4215, 0.2431, 0.4993], ["O", 0.877, 0.726, 0.7366], ["Lu", 0.0914, 0.2635, 0.7121], ["O", 0.608, 0.535, 0.5001], ["O", 0.8393, 0.3964, 0.8944], ["O", 0.3376, 0.7391, 0.9649], ["O", 0.0207, 0.9303, 0.7255], ["O", 0.0929, 0.2764, 0.6447], ["Lu", 0.6001, 0.1205, 0.5458], ["Al", 0.7364, 0.4584, 0.7622], ["O", 0.9917, 0.2163, 0.8673], ["Lu", 0.3758, 0.5253, 0.6465], ["Al", 0.2298, 0.8259, 0.6329], ["O", 0.2755, 0.5094, 0.9578], ["Lu", 0.6452, 0.8157, 0.564], ["O", 0.5452, 0.0834, 0.8963], ["O", 0.3191, 0.3098, 0.9158], ["O", 0.2509, 0.8175, 0.582], ["O", 0.3677, 0.8765, 0.8961], ["Al", 0.0272, 0.9658, 0.6715], ["Lu", 0.3261, 0.0673, 0.7858], ["O", 0.4994, 0.4578, 0.6052], ["Lu", 0.0977, 0.1685, 0.9168], ["O", 0.3987, 0.1139, 0.8397], ["O", 0.9413, 0.2221, 0.95], ["O", 0.2496, 0.5437, 0.8035], ["O", 0.9721, 0.0712, 0.6377], ["O", 0.486, 0.4726, 0.9345], ["Al", 0.8828, 0.9141, 0.9287], ["Al", 0.8985, 0.6317, 0.7755], ["O", 0.5254, 0.6555, 0.9608], ["O", 0.3588, 0.9005, 0.6442], ["Al", 0.4422, 0.3738, 0.8989], ["O", 0.8253, 0.2271, 0.8015], ["O", 0.8898, 0.8933, 0.6715], ["Lu", 0.6388, 0.5655, 0.6321], ["O", 0.719, 0.3984, 0.5544], ["O", 0.3925, 0.8942, 0.4839], ["O", 0.8605, 0.2473, 0.593], ["O", 0.2842, 0.2088, 0.5022], ["O", 0.75, 0.4202, 0.6361], ["Al", 0.9445, 0.3565, 0.9307], ["O", 0.0405, 0.726, 0.8512], ["O", 0.7759, 0.6053, 0.6713], ["O", 0.0938, 0.8627, 0.6423], ["O", 0.0918, 0.3543, 0.9251], ["Lu", 0.4578, 0.2755, 0.624], ["O", 0.7552, 0.1598, 0.5064], ["O", 0.0634, 0.6884, 0.5699], ["Al", 0.8081, 0.0257, 0.5169], ["Al", 0.9011, 0.1077, 0.875], ["Al", 0.7376, 0.3221, 0.5997], ["O", 0.7479, 0.7457, 0.5148], ["Lu", 0.9035, 0.5017, 0.6511], ["Al", 0.3916, 0.5951, 0.9446], ["O", 0.1434, 0.1028, 0.7752], ["O", 0.2852, 0.7135, 0.843], ["O", 0.2776, 0.3257, 0.5989], ["O", 0.9437, 0.5168, 0.5203], ["O", 0.2923, 0.9785, 0.9575], ["O", 0.6391, 0.1319, 0.9728], ["O", 0.1876, 0.0509, 0.8811], ["Al", 0.7471, 0.9081, 0.6525], ["Lu", 0.1575, 0.7054, 0.8022], ["O", 0.7249, 0.5339, 0.9523], ["O", 0.1271, 0.8836, 0.8022], ["O", 0.8779, 0.4863, 0.7679], ["Lu", 0.627, 0.6439, 0.8123], ["O", 0.9261, 0.8357, 0.968], ["Al", 0.5359, 0.8715, 0.8137], ["O", 0.5415, 0.1811, 0.6707], ["O", 0.4626, 0.2523, 0.5522], ["O", 0.3371, 0.0065, 0.5559], ["Al", 0.1456, 0.7875, 0.5482], ["Al", 0.5983, 0.5636, 0.9296], ["O", 0.6693, 0.5785, 0.8826], ["Al", 0.9981, 0.565, 0.5668], ["Al", 0.5415, 0.119, 0.8433], ["Al", 0.1557, 0.384, 0.6165], ["O", 0.3873, 0.4414, 0.8563], ["O", 0.7942, 0.9314, 0.7567], ["O", 0.0067, 0.6438, 0.66], ["Lu", 0.7648, 0.0464, 0.8004], ["O", 0.4543, 0.8337, 0.7139], ["O", 0.0347, 0.442, 0.5917], ["O", 0.6996, 0.5944, 0.7507], ["O", 0.8764, 0.5979, 0.5924], ["O", 0.0949, 0.6442, 0.9775], ["O", 0.7671, 0.8232, 0.6103], ["Al", 0.3025, 0.561, 0.8536], ["O", 0.4396, 0.0877, 0.7393], ["O", 0.7184, 0.3384, 0.7349], ["Al", 0.3514, 0.3634, 0.7185], ["O", 0.0757, 0.3417, 0.7734], ["O", 0.5967, 0.2184, 0.8109], ["O", 0.3925, 0.6299, 0.8942], ["O", 0.5051, 0.1258, 0.4907], ["Al", 0.8857, 0.868, 0.7255], ["O", 0.8731, 0.3509, 0.4805], ["Al", 0.0172, 0.4604, 0.7563], ["Al", 0.6213, 0.0937, 0.6388], ["Al", 0.4161, 0.7732, 0.6688], ["Lu", 0.2774, 0.1735, 0.5659], ["Lu", 0.3556, 0.0492, 0.8983], ["Al", 0.8035, 0.2271, 0.7473], ["Al", 0.3447, 0.5789, 0.7666], ["Al", 0.2193, 0.4151, 0.9197], ["O", 0.4701, 0.8488, 0.5691], ["Lu", 0.9338, 0.3377, 0.543], ["O", 0.2786, 0.713, 0.6629], ["O", 0.4044, 0.9039, 0.7941], ["O", 0.8689, 0.9378, 0.4802], ["O", 0.8285, 0.6721, 0.8189], ["Al", 0.7504, 0.6828, 0.7133], ["O", 0.1237, 0.1033, 0.5815], ["Al", 0.3982, 0.7566, 0.8699]]}, "definitions": "The barrier for holes is the channel's valence edge less the insulator's, and that for electrons is the insulator's conduction edge less the channel's. By our own rule, the glass's valence edge passes over one filled level for every 20 anions, which in oxides usually puts it 0.2 to 0.7 eV under the highest, and with nitrogen can put it further. Its conduction edge passes over up to as many empty levels that are spread over fewer than ten atoms.", "run_times": ["r²SCAN and HSE06 on the channel's crystal in our DFT code (8 atoms): 64 s on 16 vCPUs (AMD EPYC).", "melt, quench and vibrations of the glass with PET-MAD, 6 runs (115 atoms): 1,601 to 2,385 s each on 4 vCPUs (AMD EPYC, Intel Xeon).", "r²SCAN relaxation of the glass in our DFT code, 6 runs (115 atoms): 140 to 464 s each on 16 vCPUs (AMD EPYC, Intel Xeon).", "levels of the glass in our DFT code, once with HSE06 and twice with dielectric-dependent PBE0, 6 runs (115 atoms): 364 to 655 s each on 16 vCPUs (AMD EPYC, Intel Xeon).", "melt and quench of the insulator on the channel with PET-MAD, 10 runs (270 atoms): 720 to 1,387 s each on 16 vCPUs (AMD EPYC, Intel Xeon).", "r²SCAN relaxation of the stack in our DFT code, 10 runs (270 atoms): 341 to 865 s each on 16 vCPUs (AMD EPYC, Intel Xeon)."]}